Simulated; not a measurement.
{"formula": "MgB2C2", "space_group": "Cmce", "property": "point defect", "of": {"defect": "N on C's site", "site": ["C", "8e", 0.25, 0.4267, 0.25]}, "method": {"name": "HSE06 supercell at one k-point, with the atoms held where r²SCAN left them after a search in PBEsol, and corrected for its size", "program": "VASP 6.6.1, with our DFT code for the band gap and the permittivities, our DFT code for the step to the valence-band top, and pydefect 0.10.1 for the correction", "known_error": "Twenty donors' levels were 0.13 eV from measured ones on average, but the eight deeper than 0.1 eV were 0.3 off and the worst 1.2. Any check of this hybrid's levels against measurement, here or in the notes, used r²SCAN's step from the supercell's highest filled level to the valence-band top. None was repeated with the hybrid's own step, which is used here. That step is calculated in our DFT code, and is taken to be the same in VASP."}, "notes": ["Only the nearest neighbours are listed, so longer bonds may be left out.", "A shallow level's depth isn't the hybrid's own, since the model takes its mass and permittivity from the study in r²SCAN.", "The remaining notes are on the crystal's structure and ground state.", "The gap in r²SCAN is typically 20 to 30% too narrow, by our tests."], "caution": "Some of these results are doubtful; see the notes after them.", "structure": {"cell": {"a": 10.881, "b": 9.429, "c": 7.413}, "sites": [["Mg", "8d", 0.1523, 0, 0], ["Mg", "8f", 0, 0.221, 0.4893], ["B", "8e", 0.25, 0.0941, 0.25], ["B", "8f", 0, 0.0883, 0.2242], ["B", "16g", 0.1278, 0.1592, 0.7448], ["C", "8e", 0.25, 0.4267, 0.25], ["C", "8f", 0, 0.0795, 0.7696], ["C", "16g", 0.1245, 0.1746, 0.2238]], "relaxed_in": "r²SCAN", "starting_structure": "a calculated one from the Materials Project"}, "values": {"host_band_gap_eV": 1.89, "stable_charges": null, "transition_levels": [{"charges": "+1/0", "above_valence_band_eV": 1.84, "below_conduction_band_eV": 0.05, "kind": "shallow donor"}]}, "ground_state": {"method": "r²SCAN", "program": "our DFT code", "energy_above_hull_meV_per_atom": 0, "magnetic_order": "none"}, "notes_on_the_results": {"notes": ["Charges from +1 to −1 were calculated, in a supercell of 120 atoms whose images lie 10.3 Å apart. There, at one mean-value k-point, away from Γ, VASP relaxed ten defect structures with PBEsol, and then, with r²SCAN, the best at each charge that the defect held. A relaxation stops, often at its first step in the second functional, once it is predicted to gain under 4 meV more in the first or 8 meV in the second, and that gain is counted. One that runs out of steps may have up to 50 meV left. The size correction (after Kumagai and Oba) uses a static permittivity of 9.4 to 14.5 by axis. Of three sites it is on the one that is lowest at a charge of +1, by 0.30 and 0.45 eV in PBEsol. Its other charges were started only there, and on another site its levels may differ.", "VASP then ran HSE06 on two of the defect's structures and on the perfect cell, with the atoms held. Those are the states that were stable in r²SCAN or might become so, and the hybrid hasn't tested any other charge. The valence-band top is the perfect cell's highest level, moved by HSE06's own step from its k-point to the true top, and the gap of 1.9 eV is HSE06's by our DFT code. The step from the perfect cell's highest filled level to the valence-band top is 0.09 eV, by two HSE06 runs in our DFT code on r²SCAN's structures: the perfect supercell at its one k-point, and the crystal's own cell on a k-mesh. Having only one k-point shifts that level, usually downwards through the exact exchange, and counting the step from it cancels that error.", "The level (+1/0) is shallow: no deeper state of its electron was found, and a hydrogen-like model with a calculated band mass of 0.62 free-electron masses binds it by roughly 0.054 eV.", "Counting from the valence-band top, the study from r²SCAN's energies, in the same gap, has (+1/0) shallow, about 0.054 eV from the conduction-band bottom by a hydrogen-like model.", "At a charge of +1, it has 3 B at 1.55 Å and 2 Mg at 2.31 Å, where C had 3 B at 1.56 Å and 2 Mg at 2.25 Å.", "In HSE06 some of the charge is in a band at a charge of 0, so that state is left out.", "At a charge of −1 the extra electrons spread widely from each of the search's usual starting structures that settled in PBEsol, whose conduction band lies too low. So four distorted starting structures were relaxed again at a k-point where that band lies 0.22 eV higher. None gave a settled structure with those electrons localised in the gap. A DX centre isn't ruled out.", "These further numbers aren't settled. A state at a charge of 0 isn't counted, since some of the charge is in a band. If it is counted, then by HSE06's own states, at +1 and 0, (+1/0) lies 0.06 eV below the conduction-band bottom. The energy of so spread an electron depends on the cell. At its one k-point, the perfect crystal's lowest empty level lies 0.27 eV above the conduction-band bottom, and the electron gains up to 0.11 eV by exchange with itself.", "This study doesn't settle the stable charges, so no value is given for them."]}, "run_times": {"this_property": ["Our DFT code, r²SCAN single point (40 atoms, 32 k-points): 12 s on 4 vCPUs (AMD EPYC).", "Our DFT code, HSE06 single point with band energies (40 atoms, 48 k-points, bands at 3 k-points): 4.1 min on 16 vCPUs (AMD EPYC).", "Our DFT code, r²SCAN single point with band energies (40 atoms, 48 k-points, bands at 4 k-points): 7 s on 16 vCPUs (AMD EPYC).", "Our DFT code, r²SCAN DFPT Γ-point phonons, permittivity and Born charges with their ground state (40 atoms, 72 k-points, further k-points of its own for the field's response): 3.1 min on 16 vCPUs (AMD EPYC).", "pydefect, finite-size charge corrections, 10 runs: 2 to 4 s each on 4 vCPUs, summing to 27 s.", "Our DFT code, HSE06 single point of the perfect supercell for the step to the valence-band top (120 atoms, 1 k-point): 35 s on 16 vCPUs (Intel Xeon).", "Our DFT code, HSE06 single point with band edges for the step to the valence-band top (40 atoms, 64 k-points): 70 s on 16 vCPUs (Intel Xeon).", "Its runs, timed or not, include those on the perfect crystal, and the semilocal search for the defect's structures."]}}